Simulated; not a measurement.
{"material": "amorphous SiO₂/largely crystalline HfO₂ with an oxide layer of 50% Gd and 50% Sc, at 3.6×10¹⁴ cations/cm²", "family": "thinner and thicker dipole layers between amorphous silica and largely crystalline hafnia", "design": {"dopant": "Gd", "codopant": "Sc", "share": 50, "cations": 4}, "added_cations_1e14_per_cm2": {"Gd": 1.81, "Sc": 1.81}, "method": "Learned potentials made this structure. NEP89 quenched the two films, and PET-MAD relaxed them, and then, with every mass set to 25 u, melted the middle of the stack at 5000 K, held it at 3200 K for 4.5 ps, cooled it to 1400 K in 9 ps and then to 100 K, and relaxed it. r²SCAN in VASP at 420 eV (PAW, Γ point, dipole correction) then relaxed it for up to 12 steps, towards 0.12 eV/Å. Atoms tagged 0 stayed where the potentials put them, and those tagged 2 moved as one body. A threshold shift is the vacuum step of a blank, which is the same stack with a layer of HfO₂, less this stack's. The learned potential is poor for open 4f shells, so it melted Y in place of Gd, and only the DFT relaxation tells the two apart. There Gd is trivalent, with its 4f electrons held in the core, so their levels are left out of the gap. Our DFT code has no PAW file of Eu, Gd or Yb with 4f in the core, so VASP calculated these cells. The undoped ones are our DFT code's. The blank's layer has as many cations as this one. What HSE06 adds to the blank is taken from a blank with eight. No cell was tested for whether bonds still join the silica to the hafnia.", "check_against_measurements": "At this dose the method failed its check. With La, Al and Y, mean shifts from the blank were 0.165 V off, where predicting no shift gives 0.166, though the three came out in the measured order. From the stack with no layer, which wasn't the check's zero, they were 0.05 V off. The measured values were interpolated or scaled from other doses, and the other elements and quantities are unchecked at this one. Measured with Gd alone, in other stacks: about −0.35 V from a cap of unknown dose, though +0.11 V without the gate's silicon overlayer (Caraveo-Frescas et al., Applied Physics Letters, 2012). Measured with Sc alone, in other stacks: −0.05 V for a whole film of its oxide, with fixed charge taken out (Adachi et al., ECS Transactions 11(4), 157, 2007).", "limits": "There is no silicon channel, gate metal or fixed charge, and the layer was put at the interface by hand. The potentials have no explicit long-range electrostatics. PET-MAD's energies favour large dipoles more than r²SCAN's do, so it probably exaggerates differences between layers. The slab's free faces can set its gap. The melt's height is fixed by an assumed volume for each oxide, which the added thickness mostly repeats.", "note": "This is one small glass. Its step scatters from glass to glass by 0.6 to 1.2 V, depending on the layer, so only the mean of many is a prediction. A state's shares are of its weight inside VASP's PAW spheres, and another division would give other shares.", "zero_of_the_shifts": "The blank only adds HfO₂ to HfO₂, which should shift nothing, yet its vacuum step lies 0.21 ± 0.05 V from that of the stack with no layer, for an unknown cause. So the zero of these shifts is unsure by about that much, and those from the blank were mostly more negative than the measured ones. This layer's mean shift is negative from the blank and positive from the stack with no layer, so the calculation doesn't show which way it moves a threshold.", "threshold_shift_of_all_cells_V": {"mean": -0.132, "standard_error": 0.083, "cells": 128, "mean_from_the_stack_with_no_layer": 0.081}, "r2SCAN": {"vacuum_step_hafnia_less_silica_eV": -2.054, "slab_gap_eV": 4.099, "highest_filled_state_shares": {"O": 0.95, "Si": 0.01, "Hf": 0.01, "Sc": 0.0, "Gd": 0.03}, "lowest_empty_state_shares": {"O": 0.15, "Si": 0.0, "Hf": 0.85, "Sc": 0.0, "Gd": 0.0}, "threshold_shift_V": 0.666, "largest_force_left_eV_per_angstrom": 0.265, "dopants": {"Gd": {"effective_coordination_number": 3.96, "oxygen_bond_angstrom": 2.208, "share_of_its_oxygens_on_Si": 0.44, "share_of_its_oxygens_on_Hf": 0.56}, "Sc": {"effective_coordination_number": 3.82, "oxygen_bond_angstrom": 2.044, "share_of_its_oxygens_on_Si": 0.38, "share_of_its_oxygens_on_Hf": 0.62}}, "Si_O_Si_bridges": 42, "oxygens_on_one_Si": 12, "O_O_bonds": 0}, "structure_from_the_learned_potentials": {"cell_angstrom": [10.5, 10.5, 28.0], "elements": "O O Si O Si O O O O O Si Si O O O O O O O Si O O Si O O O O O Si O O O O Si O Si O Si O O Si O O O Si O O O Si O Si Si Si Si Si O O O O O O O O O Si Si Si Si O Si O Si O O O Hf O O O O O O O Hf Hf O O O O O Hf Hf O O O O O O Hf Hf O O Hf O Hf O O Hf Hf O Hf Hf O O Hf O Hf O O Hf O O O O O O Hf O Hf O O Hf O O O Hf O Hf Hf O O Hf Hf O Sc O O Gd Gd O O O O Sc", "tags": "1110110010000111110001001100101010111010100110110100000000110000011111112122121211122221112122111121111112211221122212222121222211221112112221121111111111", "positions_angstrom": [[2.334, 3.533, 11.971], [10.171, 4.596, 9.602], [2.068, 0.581, 9.65], [2.556, 7.418, 8.855], [1.441, 2.169, 12.023], [8.926, 2.212, 17.352], [2.048, 0.667, 8.028], [3.734, 3.728, 6.095], [1.552, 9.566, 10.0], [0.396, 8.59, 7.811], [4.088, 7.032, 8.505], [5.14, 9.681, 6.976], [4.251, 5.845, 7.417], [2.167, 1.064, 12.939], [0.5, 2.06, 15.309], [6.771, 4.109, 12.715], [0.118, 7.233, 10.038], [0.584, 5.539, 11.966], [7.866, 5.01, 7.706], [4.957, 4.532, 6.779], [5.914, 10.472, 8.177], [8.187, 0.092, 9.505], [1.022, 4.642, 8.668], [4.654, 8.32, 7.715], [6.137, 1.189, 10.499], [6.757, 8.648, 10.308], [7.579, 8.41, 8.006], [7.849, 2.363, 8.445], [9.849, 2.206, 14.159], [9.134, 9.117, 5.934], [0.032, 2.503, 12.719], [1.551, 3.405, 7.756], [6.91, 4.409, 10.011], [1.189, 8.236, 9.159], [4.702, 0.856, 12.62], [10.08, 5.817, 10.694], [4.509, 9.362, 10.975], [7.139, 3.821, 8.525], [3.009, 6.17, 12.246], [9.204, 5.132, 5.563], [2.144, 5.076, 11.504], [6.347, 9.361, 5.9], [3.873, 10.435, 6.303], [2.138, 5.0, 9.831], [4.778, 0.477, 11.053], [7.524, 7.031, 5.819], [5.711, 7.468, 12.454], [1.138, 1.614, 10.501], [2.306, 0.413, 6.445], [3.556, 1.003, 10.127], [7.704, 5.474, 6.157], [7.001, 9.549, 9.001], [0.225, 5.644, 5.95], [2.143, 3.384, 6.215], [7.676, 8.526, 6.381], [5.615, 3.677, 7.996], [6.231, 4.824, 5.75], [2.024, 1.841, 5.711], [4.856, 6.891, 9.92], [8.27, 2.575, 11.058], [0.423, 7.21, 5.494], [0.58, 5.734, 7.544], [1.295, 9.807, 5.779], [1.266, 4.502, 5.386], [0.193, 8.676, 6.219], [5.431, 8.011, 10.984], [7.658, 4.094, 11.4], [7.642, 1.562, 9.922], [8.698, 5.46, 11.552], [7.526, 1.719, 18.028], [0.646, 6.378, 14.984], [3.507, 0.49, 13.689], [9.253, 6.822, 20.78], [2.236, 0.354, 17.065], [7.504, 9.575, 22.553], [5.756, 8.286, 22.174], [3.888, 8.098, 18.647], [2.258, 4.302, 20.59], [2.211, 7.926, 16.746], [4.007, 1.892, 22.612], [4.111, 5.368, 18.857], [0.692, 2.919, 18.289], [6.146, 4.844, 16.779], [9.26, 3.043, 22.178], [0.505, 0.458, 21.079], [5.761, 4.294, 20.593], [0.509, 1.892, 22.607], [7.046, 9.043, 14.871], [9.62, 10.242, 16.698], [7.46, 2.936, 19.117], [9.254, 8.287, 22.172], [9.331, 9.172, 18.418], [4.001, 9.576, 22.548], [7.505, 7.134, 22.6], [6.19, 2.122, 17.171], [5.77, 7.445, 17.054], [4.014, 0.15, 18.959], [7.581, 8.162, 18.607], [7.505, 5.703, 21.073], [4.216, 1.094, 16.972], [3.884, 2.911, 18.057], [7.548, 0.277, 18.78], [5.688, 9.062, 18.462], [0.498, 5.387, 18.926], [2.233, 9.333, 18.451], [4.002, 7.136, 22.599], [4.005, 4.331, 22.545], [2.303, 4.126, 18.527], [8.888, 9.428, 14.873], [0.501, 9.577, 22.544], [4.004, 5.705, 21.073], [7.583, 6.535, 17.164], [7.54, 5.424, 18.913], [7.509, 1.89, 22.614], [4.006, 0.458, 21.086], [0.507, 4.333, 22.541], [3.839, 6.716, 17.073], [5.759, 9.545, 20.595], [2.256, 6.824, 20.776], [5.76, 3.04, 22.18], [2.258, 1.572, 20.791], [9.23, 7.778, 16.668], [5.755, 6.818, 20.783], [9.31, 5.221, 16.972], [2.253, 9.548, 20.59], [9.258, 4.297, 20.59], [2.258, 3.044, 22.176], [5.758, 1.569, 20.798], [0.399, 1.281, 17.088], [9.026, 0.791, 14.144], [9.256, 1.573, 20.794], [7.507, 0.455, 21.086], [0.507, 8.084, 18.573], [2.253, 5.326, 16.975], [5.423, 10.086, 16.855], [2.254, 8.288, 22.169], [9.555, 8.042, 13.64], [5.707, 3.952, 18.464], [0.504, 5.707, 21.068], [7.51, 4.331, 22.548], [9.249, 9.548, 20.593], [9.33, 4.009, 18.524], [0.507, 6.599, 17.017], [0.506, 7.137, 22.595], [9.498, 6.137, 13.893], [0.428, 0.14, 18.952], [8.952, 3.535, 14.479], [6.93, 3.956, 14.795], [2.477, 7.42, 13.939], [3.897, 1.339, 15.037], [4.184, 6.724, 15.077], [3.273, 9.415, 13.944], [7.543, 6.136, 14.908], [5.979, 7.495, 14.364]]}, "structure_after_r2SCAN": {"cell_angstrom": [10.5, 10.5, 28.0], "elements": "O O Si O Si O O O O O Si Si O O O O O O O Si O O Si O O O O O Si O O O O Si O Si O Si O O Si O O O Si O O O Si O Si Si Si Si Si O O O O O O O O O Si Si Si Si O Si O Si O O O Hf O O O O O O O Hf Hf O O O O O Hf Hf O O O O O O Hf Hf O O Hf O Hf O O Hf Hf O Hf Hf O O Hf O Hf O O Hf O O O O O O Hf O Hf O O Hf O O O Hf O Hf Hf O O Hf Hf O Sc O O Gd Gd O O O O Sc", "tags": "1110110010000111110001001100101010111010100110110100000000110000011111112122121211122221112122111121111112211221122212222121222211221112112221121111111111", "positions_angstrom": [[2.506, 3.527, 11.916], [10.183, 4.572, 9.606], [2.103, 0.565, 9.631], [2.556, 7.418, 8.855], [1.586, 2.187, 11.951], [9.245, 1.701, 17.147], [2.048, 0.667, 8.028], [3.734, 3.728, 6.095], [1.549, 9.569, 10.0], [0.396, 8.59, 7.811], [4.088, 7.032, 8.505], [5.14, 9.681, 6.976], [4.251, 5.845, 7.417], [2.286, 1.044, 12.839], [0.664, 1.734, 15.123], [6.793, 4.026, 12.653], [0.147, 7.211, 10.058], [0.678, 5.452, 11.935], [7.866, 5.01, 7.706], [4.957, 4.532, 6.779], [5.914, 10.472, 8.177], [8.224, 0.071, 9.468], [1.022, 4.642, 8.668], [4.654, 8.32, 7.715], [6.18, 1.15, 10.465], [6.785, 8.653, 10.316], [7.579, 8.41, 8.006], [7.849, 2.363, 8.445], [10.001, 1.987, 14.0], [9.134, 9.117, 5.934], [0.189, 2.56, 12.653], [1.551, 3.405, 7.756], [6.961, 4.418, 10.009], [1.189, 8.236, 9.159], [4.81, 0.754, 12.584], [10.14, 5.785, 10.701], [4.526, 9.293, 10.953], [7.139, 3.821, 8.525], [3.111, 6.187, 12.125], [9.204, 5.132, 5.563], [2.256, 5.058, 11.445], [6.347, 9.361, 5.9], [3.873, 10.435, 6.303], [2.162, 4.996, 9.791], [4.833, 0.405, 11.006], [7.524, 7.031, 5.819], [5.803, 7.372, 12.4], [1.215, 1.654, 10.448], [2.306, 0.413, 6.445], [3.604, 0.943, 10.104], [7.704, 5.474, 6.157], [7.001, 9.549, 9.001], [0.225, 5.644, 5.95], [2.143, 3.384, 6.215], [7.676, 8.526, 6.381], [5.615, 3.677, 7.996], [6.231, 4.824, 5.75], [2.024, 1.841, 5.711], [4.899, 6.852, 9.888], [8.327, 2.536, 11.031], [0.423, 7.21, 5.494], [0.58, 5.734, 7.544], [1.295, 9.807, 5.779], [1.266, 4.502, 5.386], [0.193, 8.676, 6.219], [5.468, 7.955, 10.962], [7.716, 4.049, 11.37], [7.681, 1.532, 9.893], [8.784, 5.378, 11.593], [7.796, 1.288, 17.752], [0.915, 5.895, 14.878], [3.582, 0.424, 13.62], [9.544, 6.333, 20.495], [2.537, -0.104, 16.829], [7.794, 9.086, 22.268], [6.047, 7.797, 21.889], [4.237, 7.65, 18.343], [2.548, 3.813, 20.305], [2.508, 7.458, 16.522], [4.298, 1.403, 22.327], [4.386, 4.909, 18.663], [1.008, 2.465, 17.995], [6.086, 4.594, 16.581], [9.55, 2.554, 21.893], [0.796, -0.031, 20.794], [6.052, 3.805, 20.308], [0.8, 1.403, 22.322], [7.437, 8.728, 14.634], [9.964, 9.765, 16.381], [7.753, 2.488, 18.859], [9.545, 7.798, 21.887], [9.662, 8.704, 18.145], [4.291, 9.087, 22.263], [7.795, 6.645, 22.315], [6.502, 1.803, 16.866], [6.124, 7.143, 16.718], [4.314, -0.318, 18.698], [7.875, 7.748, 18.379], [7.796, 5.214, 20.788], [4.473, 0.712, 16.787], [4.197, 2.45, 17.909], [7.776, -0.163, 18.492], [6.009, 8.683, 18.156], [0.806, 4.896, 18.672], [2.553, 8.836, 18.17], [4.293, 6.647, 22.314], [4.296, 3.842, 22.26], [2.611, 3.664, 18.269], [9.228, 9.221, 14.52], [0.792, 9.088, 22.259], [4.294, 5.216, 20.788], [7.894, 6.153, 16.962], [7.748, 4.952, 18.634], [7.8, 1.401, 22.33], [4.296, -0.031, 20.801], [0.798, 3.844, 22.256], [4.24, 6.229, 16.826], [6.05, 9.056, 20.31], [2.547, 6.336, 20.491], [6.05, 2.551, 21.895], [2.549, 1.083, 20.506], [9.578, 7.276, 16.581], [6.046, 6.329, 20.498], [9.571, 4.754, 16.78], [2.543, 9.059, 20.305], [9.548, 3.808, 20.305], [2.549, 2.555, 21.891], [6.049, 1.08, 20.513], [0.712, 0.821, 16.826], [9.269, 0.548, 13.79], [9.547, 1.084, 20.509], [7.798, -0.034, 20.802], [0.844, 7.634, 18.383], [2.612, 4.884, 16.756], [5.728, 9.764, 16.578], [2.545, 7.799, 21.884], [10.059, 7.742, 13.552], [5.997, 3.54, 18.237], [0.795, 5.218, 20.783], [7.8, 3.842, 22.263], [9.54, 9.059, 20.308], [9.645, 3.503, 18.256], [0.832, 6.121, 16.854], [0.796, 6.648, 22.31], [9.78, 5.802, 13.8], [0.695, -0.318, 18.67], [8.988, 3.176, 14.423], [6.937, 3.607, 14.676], [2.61, 7.3, 13.934], [4.036, 1.269, 14.954], [4.423, 6.44, 14.868], [3.279, 9.379, 13.93], [7.81, 5.798, 14.823], [6.266, 7.192, 14.278]]}, "run_times": ["melt and quench of 2 cells with the learned potential PET-MAD, 64 runs (154 atoms): 2,725 to 5,747 s each on 4 vCPUs (AMD EPYC, Intel Xeon).", "r²SCAN relaxation in VASP, 128 runs (154 atoms): 889 to 4,118 s each on 16 vCPUs (AMD EPYC, Intel Xeon).", "HSE06 single point in VASP, 4 runs (154 atoms): 1,072 to 1,148 s each on 16 vCPUs (AMD EPYC, Intel Xeon)."]}